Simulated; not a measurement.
{"formula": "CsRb2Ge2Br7", "space_group": "C2/m", "property": "orbital make-up of the electronic states", "method": {"name": "r²SCAN+rVV10, with Löwdin's projections of the states", "program": "our DFT code", "known_error": "In our tests on 61 crystals, our DFT code and VASP agreed within 0.05 eV on a centre and 1 point on a share nine times in ten, but another choice of orbitals often changes a share by 10 to 60% of itself, and typically moves a centre by 0.1 eV, or by 0.3 for an early metal's d and 0.7 for a metal's p."}, "notes": ["Our DFT code projects the states on free atoms' orbitals, made orthogonal by Löwdin's method, and our own script averages over energy, so counts and shares are approximate.", "A shell's centre is the mean energy of the middle 80% of its filled states, over all its element's atoms, and its marks are the means around their 10% and 90% points. Its count includes its share of the bonds, so a formally empty shell has one too.", "Energies are from the valence-band top, and states are counted down to −17 eV. A shell may have gaps between its marks, so its centre is a mean and needn't be a level. Weight in a distant band can pull a mark far out, and the centre too.", "The shares of the highest filled and the lowest empty state are means over any states that are degenerate with them. Those within 0.3 eV can differ, since a flatter band nearby can outweigh that state.", "The rest of the states lies in shells that aren't named, such as most elements' outer s, or in no orbital, as between the atoms. Most metals' empty p shells aren't projected on, so their neighbours' counts and shares take in part of that weight.", "The empty d shell of Cs isn't projected on, so the other atoms' shares take in part of that weight.", "These states are calculated without spin–orbit coupling, which would split Br 4p, Cs 5p and Rb 4p.", "The remaining notes are on the crystal's structure and ground state.", "The gap of a halide in r²SCAN+rVV10 is typically 25 to 35% too narrow, by our tests."], "values": {"filled_shells": {"Cs 5p": {"electrons_per_atom": 6.0, "centre_eV": -8.46, "lower_mark_eV": -8.5, "upper_mark_eV": -8.4}, "Rb 4p": {"electrons_per_atom": 6.0, "centre_eV": -11.25, "lower_mark_eV": -11.3, "upper_mark_eV": -11.2}, "Ge 4s": {"electrons_per_atom": 1.9, "centre_eV": -7.1, "lower_mark_eV": -10.9, "upper_mark_eV": -1.2}, "Ge 4p": {"electrons_per_atom": 1.7, "centre_eV": null, "lower_mark_eV": null, "upper_mark_eV": -2.4}, "Br 4p": {"electrons_per_atom": 5.5, "centre_eV": -3.07, "lower_mark_eV": -5.0, "upper_mark_eV": -2.1}}, "shares_within_0.3_eV_of_the_valence_band_top_percent": {"Br 4p": 54, "Ge 4s": 32, "Ge 4p": 11, "the rest": 3}, "shares_within_0.3_eV_of_the_conduction_band_bottom_percent": {"Ge 4p": 76, "Br 4p": 9, "Ge 4s": 1, "the rest": 14}, "shares_of_the_highest_filled_state_percent": {"Br 4p": 58, "Ge 4s": 36, "Ge 4p": 4, "the rest": 2}, "shares_of_the_lowest_empty_state_percent": {"Ge 4p": 78, "Br 4p": 6, "Ge 4s": 1, "the rest": 15}}, "structure": {"cell": {"a": 7.79, "b": 7.73, "c": 14.481, "beta": 105.14}, "sites": [["Cs", "2a", 0, 0, 0], ["Rb", "4i", 0.1745, 0, 0.3609], ["Ge", "4i", 0.3883, 0, 0.7967], ["Br", "2b", 0, 0.5, 0], ["Br", "4i", 0.2995, 0, 0.6021], ["Br", "8j", 0.1625, 0.2448, 0.8022]], "relaxed_in": "r²SCAN+rVV10", "starting_structure": "a calculated one from the Alexandria database"}, "ground_state": {"method": "r²SCAN+rVV10", "program": "our DFT code", "energy_above_hull_meV_per_atom": 15, "magnetic_order": "none"}, "notes_on_the_results": {"notes": ["Part of Ge 4p lies far down, among the s bands, which pull its lower mark down to −15.5 eV, and can pull its centre too, which comes out at −5.62 eV, so neither is given as a value.", "The highest energy at which Cs 5p holds most of the states is −8.38 eV, with no empty range between that and the next filled states. The highest energy at which Rb 4p holds most of the states is −11.18 eV, and the next band begins 1.60 eV above that."]}, "run_times": {"this_property": ["Our DFT code, r²SCAN+rVV10 single point with density of states (12 atoms, 75 k-points, 484-point k-mesh for the density of states): 80 s on 16 vCPUs (Intel Xeon)."]}}